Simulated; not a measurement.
{"what": "Modifying a surface, as before an etch: added O, on Ge(111), with one Cl on each top Ge atom", "coverage": "18 O atoms in the cell, which is 14.4 per nm², or 2 for each (1×1) cell of the unreconstructed face", "series": "The coverage changes, through 1, 2, 3, 9, 18 and 27 in the cell.", "method": "Plane-wave PAW DFT in our DFT code, with a smooth cutoff centred on 570 eV, a Γ-centred 3×3 mesh, a dipole correction, and Gaussian smearing of 0.02 eV, extrapolated to zero. Slabs and gases were relaxed in r²SCAN+rVV10. RPBE, rev-vdW-DF2 and HSE06 are single points on the r²SCAN+rVV10 structures and lattice, and of those only rev-vdW-DF2 has dispersion. The cell keeps the untreated lattice, so a modified layer can be strained. Energies have no zero-point, thermal or spin–orbit terms, and none is a barrier. Each slab's energy had a search for lower electronic states, spin-polarised ones included (a lighter one in HSE06). Each gas is the lowest of a few shapes, in each functional's own lowest spin, which needn't be the measured ground state.", "starting_surface": "Cl₉Ge₅₄H₉, over 124.7 Å². The slab was cut from the bulk crystal, with 3 bilayers and an H-capped back. The lowest bilayer and its H are held.", "search": "Basin hopping with short anneals, on the learned potentials PET-MAD-XS and PET-MAD-S (1.6), which have no spin, tried 21,306 structures, with the added atoms on the surface, in its bonds and beneath it. From the lowest, 200 more were tried on another learned potential. The lowest structures at a neighbouring coverage (after a further search) were also tried here, first on a learned potential. The surface's own atoms could move, but none was added or lost. A structure didn't count if a molecule had come off, if two like added atoms had bonded, if one lay among the held atoms, or if it stood over 6 Å above the starting top. DFT calculated 18 of them and relaxed 9, with PET-MAD-S choosing the optimiser's steps. The lowest in this cell needn't be the real surface's form, nor one that it can reach.", "known_errors": "This kind's check against measurements passed for structures, and missed for energies and levels. In r²SCAN+rVV10, 25 bond lengths of adatoms on metals, Si and Ge were off by a mean 1.3% (0.03 Å), and the commonest site was right in all 30 layers, though for I on Ni(100) the lowest structure was a rebuilt one, and not the measured overlayer. It overbound H, O, Cl and I on metals by a mean 12% of the bond to the free atom (0.41 eV in 14 cases, against a mark of 8%), and by 28% in the four with a halogen. On those 14, rev-vdW-DF2 erred by 12% and RPBE by 5%. They take the lowest calculated coverage, which can be below the measured one. In r²SCAN+rVV10, eight changes of a work function, ionisation energy or electron affinity were off by a mean 38% (0.51 eV, against a mark of 25%), and 11 of 12 measured signs were right. The largest error was 87% (2.6 eV), for O on diamond, where the search found a rebuilt layer that the real surface needn't have. No binding energy was checked on a semiconductor. Against nine measured enthalpies of reactions among main-group gases, the bare electronic energies were off by a mean 2% (0.16 eV) in r²SCAN+rVV10, 8% in RPBE, 5% in rev-vdW-DF2 and 2% in HSE06. Against four of tungsten's fluorides, which also lack spin–orbit coupling, r²SCAN+rVV10 overbound by a mean 7% (0.9 eV). Removal energies haven't been checked against measurements, and aren't etch rates. They can jump by several eV between coverages, with how well the hole heals. Of about 1,600 whose remaining atoms another calculation also reached, a fifth were over 10% lower with the rest in its lowest known form. RPBE's removal energies can be far below the others'. In one test each on Si, TiN and HfO₂, relaxing the slabs in RPBE at its own volume raised them by 1, 5 and 19% (up to 0.65 eV), which closed under a fifth of that difference. A second search, twice as hard and from another seed, ended over 0.05 eV a cell above or below the first in 3 of 78 plain overlayers, and in 33 of 76 rebuilt layers. Those 33 differed by a median 3% of the mean reaction energy (0.04 eV), and four by over 10%. On the same structures and one k-point, VASP differed from our DFT code by a mean 0.7% in both 173 reaction energies (0.01 eV) and 100 removal energies (0.03 eV). Lower structures can still have been missed. A rebuilt layer's shift of levels depends on the structure that its search ended in, which all the methods share. In 76 such layers a second search moved it by a mean 22% (0.24 eV) in r²SCAN+rVV10, and by up to 2 eV, with a change of sign. It moved 78 plain overlayers' shifts by a mean 4%, and seven of those by 0.05 to 0.5 eV. ", "lowest_structure_in_r²SCAN+rVV10": "Back bonds broken in the cell: 21. Added atoms that lie beneath a neighbour: 12. Atoms other than H, N, O, S and halogens that lie over 1.2 Å from the starting places that they best match: 9 Ge (up to 3.1 Å; 3 lifted by over 1.5 Å, and at most 2.9). With so many moved, another matching of the atoms could give far fewer broken and new bonds. New bonds among the surface's own atoms: 3 Ge–Ge.", "reaction_energies_eV (negative is downhill)": [{"reaction": "1/2 O₂(g) → O(surface)", "mean_from_the_starting_surface": {"r²SCAN+rVV10": -2.43, "RPBE": -1.93, "rev-vdW-DF2": -2.28, "HSE06": -2.25}, "methods_on_its_sign": "they agree", "mean_from_9_to_18_in_the_cell": {"r²SCAN+rVV10": -2.59, "RPBE": -2.18, "rev-vdW-DF2": -2.43, "HSE06": -2.46}}, {"reaction": "O(g) → O(surface)", "mean_from_the_starting_surface": {"r²SCAN+rVV10": -5.26, "RPBE": -4.83, "rev-vdW-DF2": -5.36, "HSE06": -4.96}, "methods_on_its_sign": "they agree"}, {"reaction": "H₂O(g) → O(surface) + H₂(g)", "mean_from_the_starting_surface": {"r²SCAN+rVV10": 0.05, "RPBE": 0.43, "rev-vdW-DF2": 0.14, "HSE06": 0.37}, "methods_on_its_sign": "they agree"}], "taking_off_an_atom": {"about": "The energy to take one atom of the surface into the gas, alone or with ligands from within 5 Å. PET-MAD-S ranked up to 12 unlike atoms that have enough within that reach, mostly with only their own and the nearest others, and DFT relaxed what the easiest of those left behind. That had no further search, so each value is an upper bound on its reaction's energy in this cell. A lone atom was taken from a modified site. Bonds and moves are net changes, since a like atom can drop into the hole. Only these products were tried.", "from_this_surface": [{"leaves_as": "GeCl₂(g)", "its_unpaired_electrons_in_r²SCAN+rVV10": 0, "energy_eV": {"r²SCAN+rVV10": 1.95, "RPBE": 0.43, "rev-vdW-DF2": 1.41, "HSE06": 1.27}, "methods_on_the_sign": "they agree", "bonds_cut": {"Ge–O": 2}, "net_bonds_gained_by_the_rest": {"Ge–O": 2, "Ge–Ge": -1}, "its_ligands": "It had 2 of its 2 ligands already.", "atoms_tried": 2, "largest_move_of_the_rest_Å": 2.53}, {"leaves_as": "GeO(g)", "its_unpaired_electrons_in_r²SCAN+rVV10": 0, "energy_eV": {"r²SCAN+rVV10": 4.96, "RPBE": 3.19, "rev-vdW-DF2": 3.89, "HSE06": 5.01}, "methods_on_the_sign": "they agree", "bonds_cut": {"Ge–Cl": 1, "Ge–O": 4}, "net_bonds_gained_by_the_rest": {"Ge–O": -2, "Ge–Cl": 1}, "its_ligands": "It had 1 of its 1 ligand already.", "atoms_tried": 2, "largest_move_of_the_rest_Å": 2.85, "doubts": ["Some of these results are doubtful; see the notes after them."], "notes_on_the_results": {"doubts": ["It has little or no gap in r²SCAN+rVV10, and the mesh was chosen for a slab with one."]}}], "from_the_starting_surface": [{"leaves_as": "GeCl(g)", "its_unpaired_electrons_in_r²SCAN+rVV10": 1, "energy_eV": {"r²SCAN+rVV10": 4.72, "RPBE": 2.79, "rev-vdW-DF2": 3.57, "HSE06": 4.5}, "methods_on_the_sign": "they agree", "bonds_cut": {"Ge–Ge": 3}, "its_ligands": "It had 1 of its 1 ligand already.", "atoms_tried": 1, "largest_move_of_the_rest_Å": 0.38, "doubts": ["Some of these results are doubtful; see the notes after them."], "notes_on_the_results": {"doubts": ["It has little or no gap in r²SCAN+rVV10, and the mesh was chosen for a slab with one."]}}]}, "the_modified_layer": {"about": "All in r²SCAN+rVV10, as means over each group. For the surface's own atoms, two numbers are the values before and after the modification. Bonds are judged by distance. A back bond joins two of the starting surface's atoms, other than H and terminal groups, and counts as broken once it's 25% longer or another atom has gone into it. ICOHP (more negative for a stronger covalent bond, and not a bond energy) and the bond order ICOBI come from our DFT code's own, still provisional projection, and compare only between bonds of the same elements. Bader's charges are left out where their basins are in doubt. Löwdin's depend on the projection, and show only trends.", "added_atoms": [{"atoms": "9 O, bonded to 2 Ge, with at least one of those over 0.6 Å above it", "height_over_those_Å": -0.03, "Bader_charge_e": -1.26, "Löwdin_charge_e": -0.74, "O–Ge": {"length_Å": 1.771, "ICOHP_eV": -7.45, "ICOBI": 0.76}}, {"atoms": "3 O, bonded to 3 Ge", "height_over_those_Å": 0.16, "Bader_charge_e": -1.28, "Löwdin_charge_e": -0.74, "O–Ge": {"length_Å": 1.968, "range_Å": [1.81, 2.25], "ICOHP_eV": -5.04, "ICOBI": 0.52}}, {"atoms": "3 O, bonded to 2 Ge", "height_over_those_Å": 0.56, "Bader_charge_e": -1.25, "Löwdin_charge_e": -0.71, "O–Ge": {"length_Å": 1.757, "ICOHP_eV": -7.78, "ICOBI": 0.81}}, {"atoms": "3 O, bonded to 3 Ge, with at least one of those over 0.6 Å above it", "height_over_those_Å": -0.26, "Bader_charge_e": -1.29, "Löwdin_charge_e": -0.75, "O–Ge": {"length_Å": 1.968, "range_Å": [1.81, 2.22], "ICOHP_eV": -4.91, "ICOBI": 0.5}}], "lowest_and_highest_added_atom_over_the_starting_top_Å": [-2.75, -0.26], "mean_distance_to_the_nearest_like_added_atom_Å": {"O": 2.65}, "the_surface's_atoms": [{"atoms": "3 Ge, bonded to 1 O of the added atoms", "rise_Å": -0.15, "Bader_charge_e": [-0.01, 0.74], "change_of_Löwdin_charge_e": 0.59, "back_bonds_an_atom": {"before": 4.0, "kept": 3.0, "broken": 1.0}, "kept_back_bonds": {"to": "Ge", "length_Å": [2.44, 2.474], "ICOHP_eV": [-5.27, -5.04], "ICOBI": [0.87, 0.831]}}, {"atoms": "3 lifted Ge, bonded to 2 O of the added atoms", "rise_Å": 2.89, "Bader_charge_e": [0.52, 2.22], "change_of_Löwdin_charge_e": 0.96, "back_bonds_an_atom": {"before": 3.0, "kept": 0.0, "broken": 3.0}}, {"atoms": "3 Ge, bonded to 3 O of the added atoms", "rise_Å": 1.41, "Bader_charge_e": [-0.01, 1.83], "change_of_Löwdin_charge_e": 1.27, "back_bonds_an_atom": {"before": 4.0, "kept": 1.0, "broken": 3.0}, "kept_back_bonds": {"to": "Ge", "length_Å": [2.436, 2.429], "ICOHP_eV": [-5.28, -5.56], "ICOBI": [0.861, 0.817]}}, {"atoms": "6 Ge, bonded to 4 O of the added atoms", "rise_Å": 0.31, "Bader_charge_e": [0.26, 2.11], "change_of_Löwdin_charge_e": 1.19, "back_bonds_an_atom": {"before": 3.5, "kept": 0.5, "broken": 3.0}, "kept_back_bonds": {"to": "Ge", "length_Å": [2.448, 2.424], "ICOHP_eV": [-5.24, -5.51], "ICOBI": [0.887, 0.824]}}], "broken_back_bonds_in_the_cell": 21}, "levels_eV": {"about": "The edges are the highest filled and lowest empty levels on the mesh, from the vacuum over the top face. The whole slab's are often states of its untreated back, so the upper half's take only levels with a third or more of their weight above about the starting slab's middle, and can jump by 1 eV or more as a level crosses that share. They are a thin slab's, which may be surface states, and aren't the bulk's ionisation energy or electron affinity.", "edges": {"r²SCAN+rVV10": {"before": {"whole_slab": [-6.13, -5.42], "upper_half": [-6.13, -5.42]}, "after": {"whole_slab": [-6.23, -5.19], "upper_half": [-6.37, -4.94]}}, "HSE06": {"before": {"whole_slab": [-6.38, -5.29], "upper_half": [-6.38, -5.29]}, "after": {"whole_slab": [-6.46, -5.04], "upper_half": [-6.6, -4.79]}}}, "rise_of_the_vacuum_level_over_the_held_atoms'_potential": {"r²SCAN+rVV10": -0.14, "RPBE": -0.12, "rev-vdW-DF2": -0.1, "HSE06": -0.15}}, "other_structures": {"others_that_r²SCAN+rVV10_relaxed_to_within_0.01_to_0.2_eV_a_cell": 3, "some_with_other_sites_or_bonds (which needn't be the next lowest)": [{"r²SCAN+rVV10_energy_above_this_one_eV_a_cell": 1.11, "added_atoms": "9 O bonded to 3 Ge; 3 O bonded to 2 Ge; 3 O bonded to 2 Ge, with at least one of those over 0.6 Å above it; 3 O bonded to 3 Ge, with at least one of those over 0.6 Å above it. Broken bonds of the surface's own: 21. New ones: 3."}]}, "structure": {"about": "Relaxed in r²SCAN+rVV10, in Cartesian Å, and without its 36 deepest atoms.", "cell": [[12.0, 0.0, 0.0], [-6.0, 10.392, 0.0], [0.0, 0.0, 30.0]], "added": ["O 0.71 1.98 12.73", "O 2.71 5.44 12.73", "O 4.70 8.91 12.73", "O 3.28 2.81 12.49", "O 5.28 6.27 12.49", "O -4.72 9.74 12.49", "O 6.13 1.15 11.28", "O 8.13 4.63 11.28", "O -1.87 8.08 11.28", "O -1.14 5.37 11.18", "O 0.85 8.83 11.18", "O 8.84 1.90 11.18", "O 11.50 0.44 10.61", "O 3.50 7.37 10.60", "O 1.50 3.90 10.60", "O -1.28 3.13 10.25", "O 2.72 10.06 10.25", "O 0.73 6.59 10.25"], "others": ["Cl 1.42 3.80 15.13", "Cl 3.42 7.26 15.13", "Cl 11.42 0.34 15.13", "Cl 5.04 4.25 14.78", "Cl 3.04 0.79 14.78", "Cl 7.03 7.72 14.78", "Ge 2.11 2.38 13.73", "Ge 4.11 5.84 13.73", "Ge 6.11 9.31 13.73", "Cl -0.04 7.03 13.57", "Cl -2.04 3.57 13.57", "Cl 7.96 0.10 13.57", "Ge -2.28 3.95 11.52", "Ge -0.28 7.40 11.52", "Ge 7.72 0.48 11.52", "Ge 3.01 4.25 11.47", "Ge 1.01 0.79 11.47", "Ge 5.01 7.71 11.47", "Ge 10.11 1.37 10.00", "Ge 2.11 8.30 10.00", "Ge 0.12 4.84 10.00", "Ge -2.86 8.61 9.91", "Ge 5.14 1.68 9.91", "Ge 7.14 5.14 9.91", "Ge 4.87 4.12 9.90", "Ge 2.86 0.66 9.90", "Ge 6.86 7.59 9.90", "Ge -2.06 8.08 7.63", "Ge 5.94 1.15 7.63", "Ge 7.94 4.61 7.63", "Ge 4.04 4.58 7.61", "Ge 2.04 1.11 7.61", "Ge 6.04 8.04 7.61", "Ge 9.98 1.18 7.59", "Ge 1.98 8.11 7.59", "Ge -0.02 4.65 7.59"]}, "run_times": ["r²SCAN+rVV10 relaxation of the starting surface in our DFT code, with other functionals' single points (72 atoms): 1,646 s on 16 vCPUs (AMD EPYC 9755).", "r²SCAN+rVV10 relaxations of a gas in our DFT code, with other functionals' single points, 7 runs (1 to 3 atoms): 29 to 800 s each on 8 vCPUs (AMD EPYC).", "relaxations with the treatment undone, on the learned potential PET-MAD-S (1.6): 24 s on 16 vCPUs (Intel Xeon 6975P-C).", "r²SCAN+rVV10 relaxations of the surfaces that products leave behind, in our DFT code, with other functionals' single points (70 atoms): 3,353 s on 16 vCPUs (AMD EPYC).", "HSE06 single points in our DFT code, from r²SCAN+rVV10's states, 2 runs (70 to 90 atoms): 119 to 147 s each on one H100.", "basin hopping on the learned potentials PET-MAD-XS and PET-MAD-S (1.6), 3 runs (90 atoms): 1,521 to 3,357 s each on 16 vCPUs (AMD EPYC, Intel Xeon).", "random changes to structures, with no calculation: 6 s on 4 vCPUs (AMD EPYC).", "relaxations with a learned potential, and not DFT, 2 runs (90 atoms): 4 to 15 s each on one shared H100.", "r²SCAN+rVV10 relaxations of a coverage's candidates in our DFT code, with other functionals' single points (90 atoms): 6,253 s on 16 vCPUs (Intel Xeon 6975P-C).", "r²SCAN+rVV10 relaxations of the surfaces that products leave behind, in our DFT code, with other functionals' single points (88 atoms): 4,483 s on 32 vCPUs (Intel Xeon 6975P-C).", "a look for atoms to remove, on the learned potential PET-MAD-S (1.6): 54 s on 32 vCPUs (AMD EPYC 9755)."]}